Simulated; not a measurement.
{"formula": "Pd2SnP", "space_group": "Pnma", "property": "Mössbauer parameters", "of": {"nucleus": "119Sn"}, "method": {"name": "r²SCAN", "program": "dft", "known_error": "In our tests its isomer shifts missed 27 measured ones by 0.12 mm/s on average, and its splittings were typically a quarter off, and too large for tin(II)."}, "notes": ["The parameters are for atoms at rest. Velocities are for the γ ray of 23.87 keV. The splitting has the sign of eQVzz, for the excited level's tabulated quadrupole moment Q of −132 mb (Stone, IAEA, INDC(NDS)-0833, 2021).", "The isomer shift is against CaSnO₃ or SnO₂, from the density at the nucleus by a straight line that is fitted to the measured shifts of 27 sites. How well it ranks similar crystals hasn't been tested.", "Spin–orbit coupling is left out, which can move the gradients at and beside Sn. In our tests it moved some heavy elements' by next to nothing, and Bi's in Bi₂Se₃ by over half.", "Where the asymmetry is near 1, the signs and Vzz's axis say little."], "values": {"sites": {"Sn": {"isomer_shift_mm_per_s": 2.13, "quadrupole_splitting_mm_per_s": -1.43, "Vzz_1e21_V_per_m2": 15.6, "asymmetry": 0.83, "Vzz_axis": "at 82° to its shortest bond (to Pd)"}}}, "structure": {"cell": {"a": 13.868, "b": 3.723, "c": 5.506}, "sites": [["Pd", "4c", 0.0801, 0.25, 0.0146], ["Pd", "4c", 0.1223, 0.25, 0.5073], ["Sn", "4c", 0.2953, 0.25, 0.3026], ["P", "4c", 0.4597, 0.25, 0.792]], "relaxed_in": "r²SCAN", "starting_structure": "a calculated one from the Alexandria database"}, "ground_state": {"method": "r²SCAN", "program": "dft", "energy_above_hull_meV_per_atom": 86, "magnetic_order": "none"}, "notes_on_the_results": {"notes": ["By Löwdin's projections, Sn's valence shell holds 1.52 s and 2.50 p electrons, of which the p orbital along the axis of Vzz holds 0.74 electrons, and the two across it 0.88 each on average. These counts move charge from anions to cations, so they compare only between sites with like neighbours, and to about 0.03 electron. In our tests an imbalance of under 0.2 electron followed the gradient poorly. In a few test crystals an s electron was worth about +3.6 mm/s of shift, and a p electron −0.4."]}, "run_times": {"this_property": ["r²SCAN single point with electric field gradients, 2 runs (16 atoms): 25 s (330 k-points) and 71 s (648 k-points) on 16 vCPUs (Intel Xeon).", "r²SCAN single point (16 atoms, 330 k-points): 39 s on 16 vCPUs (Intel Xeon).", "Together these used 36 vCPU-minutes."]}}